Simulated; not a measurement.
{"formula": "CaB2Se6", "space_group": "Cmce", "property": "refractive index and optical absorption", "method": {"name": "r²SCAN+rVV10 by independent particles, moved to HSE06's gap, without excitons, local fields, phonons or spin–orbit coupling", "program": "dft", "known_error": "In our tests on 54 crystals with direct gaps over 1.2 eV, it missed the refractive index measured below the gap by 3% on average, while Abbe numbers were about a quarter too high, and absorption near the edge was often only half the measured."}, "notes": ["Local fields would lower the index and the absorption most for light polarised perpendicular to its layers. In our tests on four layered semiconductors, that index less the one within the layers was 0.2 to 0.6 too high, so a large birefringence may be half the real one, and a small one many times too small or of the wrong sign.", "The onsets share the error of HSE06's gap. In our tests on 150 semiconductors to which it gave 1 to 4 eV, HSE06 missed the measured gap by 0.3 eV on average, and was up to about 1 eV too narrow in ionic ones.", "Coordinates of k are in the reciprocal axes of the conventional cell.", "The remaining notes are on the crystal's structure and ground state.", "The gap in r²SCAN+rVV10 is typically 20 to 30% too narrow, by our tests."], "values": {"refractive_index_at_long_wavelengths": 2.49, "electronic_permittivity": 6.2, "refractive_index_at_589_nm": 2.69, "refractive_index_at_589_nm_by_polarisation": {"along a": 2.89, "along b": 2.55, "along c": 2.63}, "birefringence_at_long_wavelengths": 0.274, "birefringence_at_589_nm": 0.345, "abbe_number": null, "onset_of_direct_absorption_at_1_per_μm_eV": 2.63, "onset_above_band_gap_eV": 0.39, "onset_of_direct_absorption_at_10_per_μm_eV": 2.97, "direct_absorption_at_589_nm_per_μm": 0, "efficiency_of_an_ideal_solar_cell_0.5_μm_thick_by_direct_absorption_percent": 10.6}, "structure": {"cell": {"a": 12.741, "b": 6.591, "c": 10.043}, "sites": [["Ca", "4a", 0, 0, 0], ["B", "8d", 0.3949, 0, 0], ["Se", "8f", 0, 0.0974, 0.3536], ["Se", "16g", 0.1886, 0.223, 0.5881]], "relaxed_in": "r²SCAN+rVV10", "starting_structure": "a guess, made by putting other elements into another crystal's structure, and relaxing or resizing it with learned potentials"}, "ground_state": {"method": "r²SCAN+rVV10", "program": "dft", "energy_above_hull_meV_per_atom": 55, "magnetic_order": "none"}, "notes_on_the_results": {"notes": ["Every transition is moved up by 0.62 eV, which makes the least direct gap 2.24 eV, as in HSE06. That is also its band gap.", "The transition across r²SCAN+rVV10's least direct gap, at the zone-boundary point k = (1, 0, 0), is weak: its Kane energy 2|p|²/m is 0.21 eV, as a mean over polarisations (0.00 along a, 0.63 along b and 0.00 along c). The first transition at that point whose mean Kane energy is 1 eV or more lies 0.81 eV higher.", "Direct absorption that is under 1 per μm, but can still matter in a thick piece, begins at the least direct gap of 2.24 eV.", "The polarisations' onsets lie close together: their spread, from where one reaches 1 per μm to where all do, is 0.02 eV.", "Up to 9 eV, the mean ε₂, smoothed by 0.1 eV, has peaks of 6.6 at 4.8 eV, 8.6 at 6.6 eV and 7.8 at 8.1 eV.", "The mean index rises by 0.2377 from 656 to 486 nm, for an Abbe number of 7.1, which doesn't count, since the crystal absorbs at or near those wavelengths.", "Sunlight (AM1.5G) offers 9.9 mA/cm² above the band gap of 2.24 eV, of which a film 500 nm thick on a mirror, with no reflection at its front, absorbs 6.0. With only the radiative loss of a perfect absorber with that gap, a film's efficiency would be 10.6%."]}, "run_times": {"this_property": ["HSE06 single point with band energies (18 atoms, 32 k-points, bands at 1 k-point): 33 s on 16 vCPUs (AMD EPYC).", "r²SCAN+rVV10 single point with independent-particle optics (18 atoms, 48 k-points, 24-point k-mesh for the optics, 200 bands, k·p interpolation between the k-points): 2.1 min on 4 vCPUs (AMD EPYC).", "r²SCAN+rVV10 single point with independent-particle optics (18 atoms, 48 k-points, 1 k-point for the optics, 41 empty bands): 44 s on 4 vCPUs (AMD EPYC).", "Together these used 20 vCPU-minutes."]}}